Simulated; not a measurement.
{"material": "amorphous Sc₀.₇Al₀.₃O₁.₅ on InSb", "family": "amorphous insulators on silicon, germanium and other cubic channels", "design": {"channel": "InSb", "host": "Sc", "guest": "Al", "share": 0.3, "nitrogen": 0}, "what": "one periodic stack of amorphous Sc₀.₇Al₀.₃O₁.₅ and InSb(001), with two interfaces", "formula": "Al24In48Sc56O132Sb40", "method": "A stack is periodic, with two abrupt interfaces on InSb(001), and has no native oxide, interlayer, hydrogen or fixed charge. Both of the channel's faces end in In. The insulator has just enough extra anions to take the electrons of the faces' cut bonds. The insulator was melted and quenched between the faces by the learned potential PET-MAD, with every mass set to 25 u, under restraints that keep the channel whole, its back bonds free of anions, the anions apart and the film unpolarised. Then r²SCAN relaxed it for up to about eight steps at one k-point, with the channel's inner planes held, and lined up the two sides by the potentials at their atoms. The insulator's edges are medians over 6 cells of the glass alone, which PET-MAD quenched and r²SCAN relaxed. They are from PBE0 with 1/ε∞ of exact exchange, in one snapshot of PET-MAD's zero-point and 300 K vibrations. The channel's edges are HSE06's at r²SCAN's lattice, with the valence edge raised as spin–orbit coupling raises r²SCAN's. The code is our DFT code, but for the channel's lattice and spin–orbit shift and the glass's ε∞, which are VASP's.", "check_against_measurements": {"summary": "This method failed its check, against internal photoemission from one group on 12 channels and photoemission from seven groups on silicon. Between channels, a change in the insulator's conduction edge over the channel's valence edge was 0.68 eV off (root mean square), where 0.5 was allowed and predicting no change gives 0.70. A change of insulator was 0.69 eV off for electrons, against 0.64, and 0.87 for holes, against 0.92. Without silica, both were about twice as far off as predicting no change. Against internal photoemission, the conduction edges of insulators other than silica lay 0.5 eV too low on silicon, on average, and 0.5 eV too high on germanium. Barriers for holes were 0.7 eV too high on average, and Al₂O₃'s and HfO₂'s on silicon 0.9 to 2.3 eV too high. Nine of the alloy channels weren't compared, SiGe among them. The channel's gap, which the barrier for electrons subtracts, is unchecked, as are the density, the permittivity and the bonds.", "properties": {}}, "caveats": ["The potential feels no long-range field, and it sets where the ions near the interface end up, and so the interface's dipole. Melting eight pairs again in r²SCAN moved their mean barriers by up to 0.7 eV, and the standard errors leave that out.", "A stack has a gap if r²SCAN gives it over 0.3 eV at its one k-point. The others are averaged in, and the mean is unsound if they are the majority.", "By our own rule, a cell is partly crystallised if its cations' strongest Bragg peak is over half a perfect crystal's. Glassy ones have 0.15 to 0.4 of it, and some lie between.", "The hybrid's gaps of these glasses can miss those of real films by about 2 eV either way. Silica's is 9.9 eV against a measured 8.9 (Afanas'ev and Stesmans, 2000)."], "caution": "Some of these results are doubtful; see the notes after them.", "this_stack": {"electron_barrier_ev": 3.384, "hole_barrier_ev": 2.897, "r2scan_gap_at_one_k_point_ev": 1.087}, "mean_of_all_stacks": {"electron_barrier_ev": 3.36, "hole_barrier_ev": 2.921, "percent_with_a_gap": 100.0}, "partly_crystallised": false, "strongest_bragg_peak_of_the_cations": 0.141, "mean_atom_of_the_channel_faces": {"bonds_to_insulator_anions": 2.062, "bonds_to_insulator_cations": 0.438, "bonds_along_the_face": 0.0, "share_with_under_four_bonds": 0.0}, "largest_force_left_ev_angstrom": 0.134, "quench_ps": 14.7, "structure_from_learned_potential": {"lattice_angstrom": [[13.113, 0.0, 0.0], [0.0, 13.113, 0.0], [0.0, 0.0, 34.942]], "sites_fractional": [["In", 0.9838, 0.9995, 0.4739], ["In", 0.2714, 0.2579, 0.4703], ["In", 0.0072, 0.5104, 0.4552], ["In", 0.2195, 0.718, 0.4722], ["In", 0.5243, 0.0167, 0.4695], ["In", 0.7227, 0.2193, 0.478], ["In", 0.4621, 0.479, 0.4643], ["In", 0.7984, 0.7889, 0.4668], ["Sb", 0.1292, 0.3628, 0.421], ["Sb", 0.3834, 0.1247, 0.423], ["Sb", 0.1259, 0.88, 0.4279], ["Sb", 0.366, 0.6307, 0.4211], ["Sb", 0.6235, 0.369, 0.4286], ["Sb", 0.8694, 0.1306, 0.4261], ["Sb", 0.6335, 0.8755, 0.4244], ["Sb", 0.8738, 0.6359, 0.4161], ["In", 0.9979, 0.2468, 0.3754], ["In", 0.2512, 0.9993, 0.3774], ["In", 0.0093, 0.7596, 0.3748], ["In", 0.2462, 0.4975, 0.3751], ["In", 0.5022, 0.2519, 0.3757], ["In", 0.7519, 0.0017, 0.376], ["In", 0.5034, 0.7522, 0.3763], ["In", 0.7451, 0.4963, 0.3765], ["Sb", 0.125, 0.125, 0.3284], ["Sb", 0.375, 0.375, 0.3284], ["Sb", 0.125, 0.625, 0.3284], ["Sb", 0.375, 0.875, 0.3284], ["Sb", 0.625, 0.125, 0.3284], ["Sb", 0.875, 0.375, 0.3284], ["Sb", 0.625, 0.625, 0.3284], ["Sb", 0.875, 0.875, 0.3284], ["In", 0.0, 0.0, 0.2815], ["In", 0.25, 0.25, 0.2815], ["In", 0.0, 0.5, 0.2815], ["In", 0.25, 0.75, 0.2815], ["In", 0.5, 0.0, 0.2815], ["In", 0.75, 0.25, 0.2815], ["In", 0.5, 0.5, 0.2815], ["In", 0.75, 0.75, 0.2815], ["Sb", 0.125, 0.375, 0.2346], ["Sb", 0.375, 0.125, 0.2346], ["Sb", 0.125, 0.875, 0.2346], ["Sb", 0.375, 0.625, 0.2346], ["Sb", 0.625, 0.375, 0.2346], ["Sb", 0.875, 0.125, 0.2346], ["Sb", 0.625, 0.875, 0.2346], ["Sb", 0.875, 0.625, 0.2346], ["In", 0.0, 0.25, 0.1876], ["In", 0.25, 0.0, 0.1876], ["In", 0.0, 0.75, 0.1876], ["In", 0.25, 0.5, 0.1876], ["In", 0.5, 0.25, 0.1876], ["In", 0.75, 0.0, 0.1876], ["In", 0.5, 0.75, 0.1876], ["In", 0.75, 0.5, 0.1876], ["Sb", 0.125, 0.125, 0.1407], ["Sb", 0.375, 0.375, 0.1407], ["Sb", 0.125, 0.625, 0.1407], ["Sb", 0.375, 0.875, 0.1407], ["Sb", 0.625, 0.125, 0.1407], ["Sb", 0.875, 0.375, 0.1407], ["Sb", 0.625, 0.625, 0.1407], ["Sb", 0.875, 0.875, 0.1407], ["In", 0.0001, 0.0027, 0.0944], ["In", 0.262, 0.237, 0.0932], ["In", 0.9982, 0.5013, 0.0921], ["In", 0.256, 0.7446, 0.0929], ["In", 0.4998, 0.0039, 0.091], ["In", 0.7575, 0.2446, 0.0912], ["In", 0.4954, 0.5056, 0.0941], ["In", 0.7633, 0.7369, 0.0942], ["Sb", 0.1191, 0.3509, 0.0484], ["Sb", 0.3891, 0.1359, 0.0383], ["Sb", 0.1278, 0.878, 0.0511], ["Sb", 0.3803, 0.6254, 0.042], ["Sb", 0.6283, 0.3838, 0.0497], ["Sb", 0.891, 0.1256, 0.0419], ["Sb", 0.6469, 0.8774, 0.0536], ["Sb", 0.8868, 0.6279, 0.0394], ["In", 0.0479, 0.204, 0.992], ["In", 0.2455, 0.0021, 0.0019], ["In", 0.9917, 0.7923, 0.997], ["In", 0.2649, 0.4543, 0.0084], ["In", 0.4974, 0.3044, 0.994], ["In", 0.7682, 0.9886, 0.9999], ["In", 0.5536, 0.7408, 0.0063], ["In", 0.728, 0.5191, 0.9994], ["O", 0.7316, 0.4563, 0.7879], ["O", 0.4951, 0.0908, 0.7803], ["Al", 0.0237, 0.1979, 0.8261], ["Sc", 0.4265, 0.5572, 0.7048], ["Al", 0.8984, 0.3521, 0.8816], ["Al", 0.5739, 0.2002, 0.7651], ["O", 0.343, 0.493, 0.8787], ["O", 0.4513, 0.4578, 0.8127], ["O", 0.3082, 0.9109, 0.959], ["O", 0.7942, 0.0461, 0.577], ["O", 0.7551, 0.6986, 0.5128], ["O", 0.753, 0.8475, 0.8797], ["O", 0.4826, 0.2722, 0.6583], ["Sc", 0.9485, 0.0562, 0.7351], ["O", 0.4131, 0.0769, 0.6518], ["Sc", 0.9711, 0.9855, 0.8294], ["O", 0.7379, 0.8819, 0.6324], ["O", 0.1245, 0.591, 0.481], ["O", 0.6569, 0.2034, 0.8046], ["O", 0.4945, 0.0341, 0.9316], ["O", 0.6516, 0.7151, 0.6921], ["O", 0.6473, 0.0522, 0.6582], ["Sc", 0.4614, 0.4162, 0.6281], ["Sc", 0.7793, 0.5377, 0.8351], ["O", 0.5864, 0.2697, 0.9484], ["O", 0.0721, 0.3005, 0.8007], ["O", 0.7129, 0.8858, 0.8077], ["O", 0.253, 0.2876, 0.8798], ["Sc", 0.8713, 0.1765, 0.5667], ["O", 0.3984, 0.709, 0.6985], ["Sc", 0.2181, 0.9736, 0.8452], ["O", 0.155, 0.4547, 0.6356], ["O", 0.5382, 0.8172, 0.8287], ["O", 0.5569, 0.9907, 0.5973], ["O", 0.9574, 0.0547, 0.9131], ["Sc", 0.8318, 0.15, 0.8979], ["O", 0.7887, 0.4213, 0.8692], ["Sc", 0.6657, 0.7426, 0.84], ["Sc", 0.3229, 0.8288, 0.7683], ["O", 0.2818, 0.9011, 0.6762], ["Sc", 0.3364, 0.5177, 0.9339], ["Sc", 0.0767, 0.7742, 0.8546], ["O", 0.9105, 0.2391, 0.8509], ["O", 0.6011, 0.0099, 0.8456], ["Sc", 0.8511, 0.27, 0.6492], ["Sc", 0.2653, 0.7956, 0.5777], ["Sc", 0.1028, 0.1543, 0.55], ["Sc", 0.5255, 0.7961, 0.7078], ["Al", 0.3848, 0.9453, 0.6461], ["Sc", 0.6609, 0.5541, 0.6987], ["Al", 0.0585, 0.8764, 0.6266], ["O", 0.6367, 0.8679, 0.5472], ["Sc", 0.8654, 0.0069, 0.6324], ["O", 0.545, 0.4712, 0.6753], ["Sc", 0.8724, 0.4996, 0.6853], ["Al", 0.7852, 0.9103, 0.7662], ["Sc", 0.3505, 0.4471, 0.5441], ["O", 0.4316, 0.2111, 0.8567], ["O", 0.9869, 0.7037, 0.5464], ["Sc", 0.912, 0.3961, 0.5516], ["O", 0.2049, 0.199, 0.5167], ["Sc", 0.9016, 0.6658, 0.7741], ["O", 0.6983, 0.4846, 0.9412], ["O", 0.7493, 0.655, 0.8885], ["Sc", 0.0565, 0.8484, 0.7615], ["O", 0.3585, 0.3778, 0.4916], ["O", 0.5966, 0.6542, 0.5686], ["Sc", 0.87, 0.9324, 0.9181], ["Sc", 0.7061, 0.0528, 0.7109], ["O", 0.93, 0.8614, 0.604], ["O", 0.2034, 0.4617, 0.9482], ["O", 0.1023, 0.9054, 0.8144], ["Al", 0.8069, 0.3969, 0.7538], ["Al", 0.469, 0.6322, 0.5563], ["O", 0.9879, 0.5819, 0.6593], ["O", 0.222, 0.5167, 0.5597], ["Sc", 0.0348, 0.5532, 0.8453], ["O", 0.2487, 0.0717, 0.891], ["O", 0.9686, 0.121, 0.7898], ["O", 0.0878, 0.7831, 0.6602], ["O", 0.5936, 0.4257, 0.5957], ["O", 0.8147, 0.791, 0.7462], ["Al", 0.6717, 0.6128, 0.9273], ["O", 0.2891, 0.1032, 0.8175], ["O", 0.0783, 0.0958, 0.8519], ["Sc", 0.6888, 0.5489, 0.5991], ["O", 0.403, 0.6731, 0.8545], ["Sc", 0.8098, 0.1668, 0.8014], ["Sc", 0.2783, 0.5948, 0.8341], ["O", 0.2567, 0.7035, 0.6231], ["O", 0.7916, 0.0547, 0.7613], ["O", 0.2553, 0.3004, 0.6681], ["O", 0.0079, 0.7034, 0.73], ["O", 0.0282, 0.9964, 0.6436], ["O", 0.8354, 0.3095, 0.5948], ["O", 0.8515, 0.2755, 0.7653], ["Sc", 0.6171, 0.1136, 0.9422], ["Al", 0.7222, 0.9568, 0.8515], ["O", 0.1943, 0.7982, 0.7366], ["O", 0.9888, 0.2554, 0.5445], ["Sc", 0.1557, 0.6426, 0.7581], ["Sc", 0.1059, 0.1, 0.9142], ["O", 0.9249, 0.9239, 0.7771], ["Sc", 0.1447, 0.3628, 0.9094], ["O", 0.3409, 0.4572, 0.7325], ["O", 0.1248, 0.8698, 0.5835], ["O", 0.0446, 0.7133, 0.7985], ["O", 0.5424, 0.4072, 0.8801], ["O", 0.1775, 0.863, 0.8843], ["O", 0.9419, 0.5038, 0.5098], ["Al", 0.0244, 0.4813, 0.6288], ["Sc", 0.2252, 0.7955, 0.932], ["O", 0.1381, 0.193, 0.6063], ["Sc", 0.4775, 0.8896, 0.5605], ["O", 0.4109, 0.8394, 0.897], ["O", 0.2839, 0.6806, 0.7862], ["O", 0.0245, 0.0237, 0.5316], ["O", 0.9423, 0.8606, 0.8679], ["O", 0.8419, 0.2875, 0.9208], ["O", 0.6299, 0.1836, 0.7204], ["Sc", 0.6821, 0.3069, 0.5841], ["Al", 0.1694, 0.3871, 0.7887], ["O", 0.5444, 0.6346, 0.9097], ["O", 0.7338, 0.4067, 0.71], ["O", 0.7716, 0.2643, 0.5314], ["O", 0.7808, 0.703, 0.5869], ["O", 0.7505, 0.5433, 0.6505], ["O", 0.6482, 0.0888, 0.4976], ["O", 0.2105, 0.0979, 0.6845], ["O", 0.0989, 0.7725, 0.9561], ["O", 0.4689, 0.8516, 0.756], ["Sc", 0.5736, 0.1545, 0.8497], ["Sc", 0.0001, 0.857, 0.5481], ["O", 0.9186, 0.1519, 0.6245], ["O", 0.4079, 0.7502, 0.5535], ["O", 0.1322, 0.0781, 0.9718], ["Sc", 0.8633, 0.6163, 0.5408], ["Al", 0.4172, 0.8054, 0.8483], ["O", 0.1544, 0.5163, 0.8024], ["O", 0.8083, 0.704, 0.8213], ["Sc", 0.3903, 0.3598, 0.8554], ["O", 0.196, 0.7298, 0.5306], ["O", 0.498, 0.8099, 0.9575], ["Al", 0.4496, 0.7249, 0.9219], ["Sc", 0.2189, 0.3191, 0.6152], ["O", 0.9449, 0.3899, 0.6522], ["O", 0.7569, 0.0325, 0.9267], ["O", 0.3503, 0.3526, 0.5903], ["O", 0.6656, 0.6581, 0.9758], ["Al", 0.8547, 0.7434, 0.8688], ["Sc", 0.6549, 0.0387, 0.5545], ["O", 0.0041, 0.4958, 0.5799], ["O", 0.6554, 0.9265, 0.7377], ["O", 0.2981, 0.9896, 0.7498], ["Sc", 0.2729, 0.5583, 0.6142], ["O", 0.8752, 0.8829, 0.972], ["O", 0.5397, 0.3323, 0.7565], ["Al", 0.4322, 0.9221, 0.9382], ["O", 0.3599, 0.204, 0.7422], ["O", 0.927, 0.4321, 0.7331], ["O", 0.6766, 0.1955, 0.8879], ["Sc", 0.1015, 0.5974, 0.5376], ["O", 0.0196, 0.4184, 0.8795], ["Al", 0.7797, 0.729, 0.7055], ["O", 0.4132, 0.5458, 0.5896], ["Sc", 0.5481, 0.1429, 0.6308], ["Al", 0.6167, 0.9349, 0.6373], ["Al", 0.3562, 0.0944, 0.7737], ["O", 0.9176, 0.539, 0.8082], ["O", 0.7875, 0.4943, 0.5624], ["O", 0.8228, 0.0463, 0.8464], ["Sc", 0.6715, 0.352, 0.9091], ["O", 0.3965, 0.4204, 0.9747], ["O", 0.2871, 0.3451, 0.8069], ["Sc", 0.5648, 0.9362, 0.7895], ["O", 0.1627, 0.6439, 0.8631], ["O", 0.9962, 0.19, 0.7041], ["O", 0.8486, 0.0277, 0.6893], ["O", 0.3345, 0.6702, 0.9374], ["Sc", 0.6098, 0.3187, 0.6907], ["O", 0.911, 0.8693, 0.4965], ["O", 0.4563, 0.9757, 0.5182], ["O", 0.8698, 0.749, 0.6676], ["Sc", 0.3417, 0.1844, 0.6843], ["O", 0.5514, 0.5711, 0.7408], ["O", 0.6044, 0.1795, 0.5787], ["O", 0.4526, 0.5474, 0.5176], ["O", 0.6935, 0.2669, 0.6454], ["Al", 0.3031, 0.1679, 0.8625], ["O", 0.9644, 0.6663, 0.8733], ["O", 0.8078, 0.6043, 0.7234], ["Al", 0.9971, 0.7025, 0.6801], ["Sc", 0.2217, 0.4449, 0.6945], ["Al", 0.2118, 0.9808, 0.7104], ["Sc", 0.0038, 0.3027, 0.7443], ["Sc", 0.079, 0.133, 0.6568], ["Sc", 0.3866, 0.3488, 0.765], ["Sc", 0.582, 0.4808, 0.7836], ["O", 0.5068, 0.8828, 0.6605], ["Al", 0.8257, 0.7869, 0.6219], ["O", 0.3478, 0.496, 0.6586], ["O", 0.3567, 0.907, 0.599], ["Sc", 0.2446, 0.7439, 0.6813], ["O", 0.6218, 0.591, 0.828], ["O", 0.1431, 0.3796, 0.7384], ["O", 0.0783, 0.2462, 0.9337], ["O", 0.3313, 0.8804, 0.8224], ["O", 0.1975, 0.6021, 0.704], ["Al", 0.6845, 0.7465, 0.5523], ["O", 0.0805, 0.9733, 0.7265], ["O", 0.6492, 0.0861, 0.9945], ["Sc", 0.5031, 0.5478, 0.8615]]}, "structure_after_r2scan": {"lattice_angstrom": [[13.113, 0.0, 0.0], [0.0, 13.113, 0.0], [0.0, 0.0, 34.942]], "sites_fractional": [["In", 0.9843, 0.9886, 0.473], ["In", 0.262, 0.2571, 0.4721], ["In", 0.0035, 0.5122, 0.4556], ["In", 0.2048, 0.7206, 0.4716], ["In", 0.5238, 0.0204, 0.4699], ["In", 0.721, 0.222, 0.4785], ["In", 0.4555, 0.4774, 0.465], ["In", 0.7963, 0.7833, 0.4689], ["Sb", 0.1251, 0.3636, 0.4216], ["Sb", 0.3783, 0.1256, 0.4246], ["Sb", 0.1228, 0.8791, 0.4241], ["Sb", 0.3606, 0.6319, 0.4229], ["Sb", 0.62, 0.3702, 0.4294], ["Sb", 0.8687, 0.1273, 0.428], ["Sb", 0.6324, 0.8738, 0.4262], ["Sb", 0.8693, 0.6348, 0.4163], ["In", 0.995, 0.2442, 0.376], ["In", 0.2517, 0.9996, 0.3765], ["In", 0.0058, 0.7563, 0.3738], ["In", 0.2458, 0.4974, 0.3754], ["In", 0.501, 0.251, 0.3763], ["In", 0.7504, 0.0004, 0.3768], ["In", 0.5014, 0.7507, 0.3773], ["In", 0.7426, 0.494, 0.3764], ["Sb", 0.125, 0.125, 0.3284], ["Sb", 0.375, 0.375, 0.3284], ["Sb", 0.125, 0.625, 0.3284], ["Sb", 0.375, 0.875, 0.3284], ["Sb", 0.625, 0.125, 0.3284], ["Sb", 0.875, 0.375, 0.3284], ["Sb", 0.625, 0.625, 0.3284], ["Sb", 0.875, 0.875, 0.3284], ["In", 0.0, 0.0, 0.2815], ["In", 0.25, 0.25, 0.2815], ["In", 0.0, 0.5, 0.2815], ["In", 0.25, 0.75, 0.2815], ["In", 0.5, 0.0, 0.2815], ["In", 0.75, 0.25, 0.2815], ["In", 0.5, 0.5, 0.2815], ["In", 0.75, 0.75, 0.2815], ["Sb", 0.125, 0.375, 0.2346], ["Sb", 0.375, 0.125, 0.2346], ["Sb", 0.125, 0.875, 0.2346], ["Sb", 0.375, 0.625, 0.2346], ["Sb", 0.625, 0.375, 0.2346], ["Sb", 0.875, 0.125, 0.2346], ["Sb", 0.625, 0.875, 0.2346], ["Sb", 0.875, 0.625, 0.2346], ["In", 0.0, 0.25, 0.1876], ["In", 0.25, 0.0, 0.1876], ["In", 0.0, 0.75, 0.1876], ["In", 0.25, 0.5, 0.1876], ["In", 0.5, 0.25, 0.1876], ["In", 0.75, 0.0, 0.1876], ["In", 0.5, 0.75, 0.1876], ["In", 0.75, 0.5, 0.1876], ["Sb", 0.125, 0.125, 0.1407], ["Sb", 0.375, 0.375, 0.1407], ["Sb", 0.125, 0.625, 0.1407], ["Sb", 0.375, 0.875, 0.1407], ["Sb", 0.625, 0.125, 0.1407], ["Sb", 0.875, 0.375, 0.1407], ["Sb", 0.625, 0.625, 0.1407], ["Sb", 0.875, 0.875, 0.1407], ["In", 0.9988, 0.0038, 0.0942], ["In", 0.259, 0.2385, 0.0932], ["In", 0.9961, 0.5023, 0.0918], ["In", 0.2532, 0.7472, 0.093], ["In", 0.5007, 0.0034, 0.0903], ["In", 0.7556, 0.2454, 0.0911], ["In", 0.4935, 0.5076, 0.094], ["In", 0.758, 0.7408, 0.093], ["Sb", 0.109, 0.3457, 0.0492], ["Sb", 0.3846, 0.135, 0.0389], ["Sb", 0.1228, 0.8766, 0.0505], ["Sb", 0.3722, 0.6239, 0.0421], ["Sb", 0.6233, 0.3815, 0.05], ["Sb", 0.883, 0.1221, 0.0418], ["Sb", 0.6384, 0.8751, 0.0498], ["Sb", 0.8813, 0.6263, 0.0392], ["In", 0.0372, 0.2023, 0.9917], ["In", 0.2386, 0.0046, 0.0023], ["In", 0.9831, 0.7897, 0.9973], ["In", 0.2525, 0.4532, 0.0105], ["In", 0.4862, 0.3032, 0.996], ["In", 0.7576, 0.992, 0.9968], ["In", 0.5375, 0.7376, 0.0034], ["In", 0.7206, 0.5173, 0.9999], ["O", 0.7065, 0.4489, 0.7894], ["O", 0.4758, 0.08, 0.7806], ["Al", 0.0062, 0.19, 0.8263], ["Sc", 0.4072, 0.5466, 0.7059], ["Al", 0.8853, 0.3464, 0.8822], ["Al", 0.5542, 0.192, 0.7694], ["O", 0.327, 0.4844, 0.883], ["O", 0.4188, 0.4768, 0.8175], ["O", 0.2988, 0.9102, 0.9605], ["O", 0.7739, 0.0412, 0.5782], ["O", 0.7495, 0.6953, 0.5153], ["O", 0.737, 0.8425, 0.8807], ["O", 0.468, 0.2616, 0.6569], ["Sc", 0.9292, 0.0483, 0.7344], ["O", 0.3893, 0.0661, 0.6507], ["Sc", 0.9545, 0.9768, 0.8289], ["O", 0.7175, 0.8734, 0.6356], ["O", 0.1174, 0.5925, 0.4846], ["O", 0.6406, 0.1882, 0.8076], ["O", 0.4851, 0.031, 0.9332], ["O", 0.6304, 0.7029, 0.6947], ["O", 0.6164, 0.0463, 0.6614], ["Sc", 0.4453, 0.4074, 0.6291], ["Sc", 0.7597, 0.5299, 0.8358], ["O", 0.572, 0.2694, 0.9497], ["O", 0.053, 0.2938, 0.8013], ["O", 0.6957, 0.88, 0.8084], ["O", 0.2363, 0.2823, 0.8796], ["Sc", 0.856, 0.167, 0.5683], ["O", 0.378, 0.7, 0.7007], ["Sc", 0.2, 0.9681, 0.8447], ["O", 0.1393, 0.448, 0.6356], ["O", 0.5201, 0.8101, 0.8295], ["O", 0.5406, 0.9825, 0.5987], ["O", 0.9451, 0.0509, 0.915], ["Sc", 0.8192, 0.1451, 0.8999], ["O", 0.7742, 0.4143, 0.8704], ["Sc", 0.6488, 0.7367, 0.841], ["Sc", 0.3061, 0.819, 0.7679], ["O", 0.2625, 0.8912, 0.6767], ["Sc", 0.3224, 0.5173, 0.9371], ["Sc", 0.0614, 0.7659, 0.8556], ["O", 0.8954, 0.2316, 0.8523], ["O", 0.5842, 0.0025, 0.8474], ["Sc", 0.8438, 0.2543, 0.6515], ["Sc", 0.2519, 0.7924, 0.5784], ["Sc", 0.0937, 0.1471, 0.549], ["Sc", 0.5047, 0.7861, 0.7083], ["Al", 0.3651, 0.934, 0.6467], ["Sc", 0.6409, 0.542, 0.7017], ["Al", 0.0362, 0.8654, 0.629], ["O", 0.6225, 0.8576, 0.5497], ["Sc", 0.8496, 0.9954, 0.6321], ["O", 0.5263, 0.4583, 0.6771], ["Sc", 0.852, 0.4895, 0.6864], ["Al", 0.7664, 0.9031, 0.7662], ["Sc", 0.3396, 0.4418, 0.5444], ["O", 0.4149, 0.2066, 0.8574], ["O", 0.9869, 0.6843, 0.5501], ["Sc", 0.8897, 0.3806, 0.5505], ["O", 0.1983, 0.2141, 0.5216], ["Sc", 0.8824, 0.6566, 0.775], ["O", 0.6847, 0.4801, 0.9424], ["O", 0.7309, 0.6503, 0.8897], ["Sc", 0.0377, 0.8383, 0.7618], ["O", 0.3533, 0.3751, 0.4916], ["O", 0.5838, 0.6466, 0.5699], ["Sc", 0.8592, 0.9271, 0.9184], ["Sc", 0.6854, 0.0507, 0.7121], ["O", 0.9102, 0.8538, 0.6093], ["O", 0.1912, 0.455, 0.951], ["O", 0.0841, 0.8961, 0.8145], ["Al", 0.7856, 0.39, 0.7561], ["Al", 0.4564, 0.6265, 0.5571], ["O", 0.9691, 0.5706, 0.66], ["O", 0.2097, 0.5145, 0.5592], ["Sc", 0.0189, 0.5481, 0.8452], ["O", 0.2338, 0.067, 0.8904], ["O", 0.9513, 0.1131, 0.7899], ["O", 0.0683, 0.7716, 0.6624], ["O", 0.5811, 0.4159, 0.5982], ["O", 0.7943, 0.7822, 0.7475], ["Al", 0.6557, 0.6083, 0.9289], ["O", 0.2725, 0.0973, 0.817], ["O", 0.0613, 0.0876, 0.8519], ["Sc", 0.6743, 0.5405, 0.6004], ["O", 0.3873, 0.6743, 0.8628], ["Sc", 0.7925, 0.1579, 0.8024], ["Sc", 0.2683, 0.5861, 0.8354], ["O", 0.242, 0.6959, 0.6234], ["O", 0.7756, 0.0476, 0.7616], ["O", 0.2373, 0.2924, 0.667], ["O", 0.9896, 0.6917, 0.7314], ["O", 0.0122, 0.9862, 0.647], ["O", 0.8247, 0.2997, 0.597], ["O", 0.8322, 0.2693, 0.7675], ["Sc", 0.6041, 0.1143, 0.9454], ["Al", 0.7053, 0.9498, 0.8518], ["O", 0.1755, 0.7862, 0.7378], ["O", 0.9723, 0.2395, 0.5433], ["Sc", 0.1396, 0.6341, 0.7602], ["Sc", 0.0934, 0.0969, 0.9142], ["O", 0.9062, 0.9155, 0.7773], ["Sc", 0.1322, 0.3616, 0.91], ["O", 0.3229, 0.4434, 0.7317], ["O", 0.1131, 0.8597, 0.589], ["O", 0.0271, 0.7022, 0.7999], ["O", 0.5311, 0.3985, 0.8779], ["O", 0.1611, 0.8592, 0.8842], ["O", 0.9389, 0.4961, 0.5114], ["Al", 0.0072, 0.4683, 0.6308], ["Sc", 0.2146, 0.7971, 0.9323], ["O", 0.1223, 0.1843, 0.6058], ["Sc", 0.467, 0.8827, 0.5609], ["O", 0.3895, 0.8433, 0.8967], ["O", 0.2696, 0.6739, 0.7888], ["O", 0.0391, 0.0089, 0.5285], ["O", 0.9265, 0.8536, 0.8689], ["O", 0.8308, 0.2825, 0.9221], ["O", 0.611, 0.1845, 0.7243], ["Sc", 0.6698, 0.2976, 0.5868], ["Al", 0.1505, 0.3796, 0.7893], ["O", 0.5257, 0.6237, 0.9141], ["O", 0.7134, 0.3979, 0.7123], ["O", 0.7625, 0.269, 0.5328], ["O", 0.7672, 0.6935, 0.5894], ["O", 0.73, 0.5324, 0.6524], ["O", 0.6478, 0.092, 0.4973], ["O", 0.1898, 0.0886, 0.685], ["O", 0.0885, 0.7709, 0.9561], ["O", 0.4527, 0.8439, 0.7566], ["Sc", 0.5571, 0.1467, 0.8537], ["Sc", 0.034, 0.8348, 0.5408], ["O", 0.9094, 0.1399, 0.6238], ["O", 0.393, 0.7434, 0.5526], ["O", 0.1236, 0.078, 0.9723], ["Sc", 0.8526, 0.6119, 0.5444], ["Al", 0.3986, 0.8043, 0.8489], ["O", 0.1399, 0.5085, 0.8033], ["O", 0.7906, 0.697, 0.8225], ["Sc", 0.3728, 0.3565, 0.8551], ["O", 0.1738, 0.7822, 0.525], ["O", 0.4855, 0.8032, 0.9538], ["Al", 0.4282, 0.7194, 0.9173], ["Sc", 0.2013, 0.3118, 0.6139], ["O", 0.9315, 0.378, 0.6557], ["O", 0.7471, 0.0295, 0.9328], ["O", 0.3338, 0.3492, 0.5909], ["O", 0.656, 0.6549, 0.9771], ["Al", 0.8378, 0.7369, 0.8697], ["Sc", 0.6323, 0.0344, 0.5535], ["O", 0.9887, 0.4728, 0.5814], ["O", 0.6388, 0.9223, 0.7387], ["O", 0.2773, 0.9779, 0.75], ["Sc", 0.2585, 0.5512, 0.6143], ["O", 0.8673, 0.8787, 0.9722], ["O", 0.5085, 0.3204, 0.7695], ["Al", 0.4212, 0.9188, 0.9381], ["O", 0.3382, 0.1875, 0.7404], ["O", 0.9056, 0.425, 0.7351], ["O", 0.6633, 0.1878, 0.8911], ["Sc", 0.0726, 0.5605, 0.5394], ["O", 0.0054, 0.4139, 0.8801], ["Al", 0.7586, 0.7182, 0.7074], ["O", 0.4003, 0.54, 0.5901], ["Sc", 0.5224, 0.1301, 0.6292], ["Al", 0.5973, 0.928, 0.6395], ["Al", 0.3377, 0.0813, 0.7732], ["O", 0.8978, 0.5306, 0.8092], ["O", 0.7757, 0.4883, 0.5633], ["O", 0.807, 0.0384, 0.8488], ["Sc", 0.6581, 0.3478, 0.9094], ["O", 0.3857, 0.4199, 0.978], ["O", 0.2692, 0.3369, 0.8068], ["Sc", 0.5471, 0.9291, 0.79], ["O", 0.1478, 0.6355, 0.8631], ["O", 0.9724, 0.1843, 0.7032], ["O", 0.826, 0.0272, 0.6886], ["O", 0.3164, 0.6702, 0.9388], ["Sc", 0.5979, 0.3073, 0.6885], ["O", 0.92, 0.8536, 0.4951], ["O", 0.4766, 0.9902, 0.5238], ["O", 0.849, 0.7352, 0.67], ["Sc", 0.319, 0.1729, 0.6829], ["O", 0.5293, 0.556, 0.7427], ["O", 0.5887, 0.1732, 0.5791], ["O", 0.4435, 0.5415, 0.5188], ["O", 0.687, 0.2558, 0.6471], ["Al", 0.2867, 0.1632, 0.8617], ["O", 0.9473, 0.6596, 0.8743], ["O", 0.788, 0.594, 0.7255], ["Al", 0.9771, 0.6908, 0.6816], ["Sc", 0.2027, 0.436, 0.6943], ["Al", 0.1913, 0.9714, 0.7105], ["Sc", 0.9832, 0.296, 0.7448], ["Sc", 0.0604, 0.1246, 0.6558], ["Sc", 0.3586, 0.3282, 0.7626], ["Sc", 0.5537, 0.4729, 0.7878], ["O", 0.4862, 0.8728, 0.6609], ["Al", 0.8072, 0.7795, 0.6248], ["O", 0.3312, 0.4889, 0.6589], ["O", 0.3432, 0.8997, 0.5987], ["Sc", 0.2243, 0.7332, 0.6819], ["O", 0.6031, 0.5862, 0.8303], ["O", 0.1251, 0.3705, 0.739], ["O", 0.0658, 0.2439, 0.9338], ["O", 0.3142, 0.8756, 0.8216], ["O", 0.1802, 0.5918, 0.7056], ["Al", 0.6732, 0.7383, 0.5542], ["O", 0.0618, 0.9636, 0.7276], ["O", 0.6367, 0.0919, 0.9983], ["Sc", 0.4882, 0.5418, 0.865]]}, "definitions": "The barrier for holes is the channel's valence edge less the insulator's, and that for electrons is the insulator's conduction edge less the channel's. By our own rule, the glass's valence edge passes over one filled level for every 20 anions, which in oxides usually puts it 0.2 to 0.7 eV under the highest, and with nitrogen can put it further. Its conduction edge passes over up to as many empty levels that are spread over fewer than ten atoms.", "notes_on_the_results": {"caveats": ["The channel has next to no gap in this calculation, and any that the real one has would lower the barrier for electrons."]}, "run_times": ["r²SCAN and HSE06 on the channel's crystal in our DFT code (8 atoms): 59 s on 16 vCPUs (AMD EPYC).", "melt, quench and vibrations of the glass with PET-MAD, 6 runs (110 atoms): 3,512 to 3,776 s each on 4 vCPUs (AMD EPYC).", "r²SCAN relaxation of the glass in our DFT code, 6 runs (110 atoms): 151 to 468 s each on 16 vCPUs (AMD EPYC).", "levels of the glass in our DFT code, once with HSE06 and twice with dielectric-dependent PBE0, 6 runs (110 atoms): 297 to 659 s each on 16 vCPUs (AMD EPYC, Intel Xeon).", "melt and quench of the insulator on the channel with PET-MAD, 10 runs (300 atoms): 729 to 1,687 s each on 16 vCPUs (AMD EPYC, Intel Xeon).", "r²SCAN relaxation of the stack in our DFT code, 10 runs (300 atoms): 378 to 933 s each on 16 vCPUs (AMD EPYC, Intel Xeon)."]}